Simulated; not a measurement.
{"formula": "Ca0.754Sr0.246O", "space_group": "Fm-3m", "property": "random alloy", "of": {"alloy": "Ca1-xSrxO", "x": 0.246}, "method": {"name": "r²SCAN on a special quasirandom cell of 130 atoms, at 0 K and without the entropy of mixing; the gap is HSE06's without spin–orbit coupling, self-consistent on one k-point, plus what a dense mesh adds in the end members, and with degenerate band edges averaged", "program": "The DFT code, and icet 4.0 for the arrangement", "known_error": "In our tests on four oxides of alkali or alkaline-earth metals to which it gave over 4 eV, HSE06 was 1.0 to 1.7 eV narrower than the measured band gap; in 15 alloys, mostly of tetrahedral semiconductors, its bowing was 0.2 eV off on average."}, "notes": ["The distances are means over each shared site's 6 nearest atoms.", "The formation energy is relative to fcc Ca, fcc Sr (ferromagnetic in r²SCAN, unlike the real metal; the moments lower that metal by about 8 meV per Sr atom) and O₂ molecules.", "In hindsight, the tests on four oxides probably overstate HSE06's error by about a fifth, since for Li₂O and CaO they set its indirect gap against a measured one that is probably direct. With its direct gaps for those two, HSE06 is about 0.8 to 1.35 eV too narrow."], "values": {"band_gap_eV": 5.14, "band_gap_with_spin_orbit_eV": 5.13, "gap_type": "indirect", "valence_top_at": "Γ", "conduction_bottom_at": "X", "least_direct_gap_eV": 5.43, "bowing_at_this_x_eV": 0.25, "end_members_gaps_in_this_structure_eV": {"CaO": 5.31, "SrO": 4.79}, "mixing_energy_meV_per_atom": 25.1, "interaction_parameter_eV_per_shared_site": 0.27, "formation_energy_eV_per_atom": -3.134, "density_g_per_cm3": 3.85, "volume_Å3_per_atom": 14.62, "volume_above_vegards_law_percent": 0.4, "mean_nearest_neighbour_distances_Å": {"Ca–O": 2.43, "Sr–O": 2.51}}, "structure": {"cell": {"a": 4.891}, "sites": [[{"Ca": 0.754, "Sr": 0.246}, "4a", 0, 0, 0], ["O", "4b", 0.5, 0.5, 0.5]], "relaxed_in": "r²SCAN", "starting_structure": "one between the relaxed CaO and SrO, both begun in the structure of CaO, which is a measured one from the Crystallography Open Database"}, "ground_state": {"method": "r²SCAN", "program": "dft", "energy_above_hull_meV_per_atom": 25}, "notes_on_the_results": {"notes": ["The structure is the supercell's average, in CaO's symmetry, and the atoms lie up to 0.14 Å from its sites. A learned potential took the relaxation's first steps, and DFT finished it."]}, "run_times": {"this_property": ["r²SCAN single point, 3 runs (2 atoms): from 3 s (7×7×7 k-mesh, spin-polarised) to 5 s (520 k-points) on 4 vCPUs, summing to 12 s.", "r²SCAN relaxation (2 atoms, 7×7×7 k-mesh, 4 steps): 5 s on 4 vCPUs (Intel Xeon).", "r²SCAN single point with band energies, 3 runs (2 atoms): from 2 s (7×7×7 k-mesh, bands at 73 k-points) to 4 s (65 k-points, bands at 2 k-points) on 4 vCPUs, summing to 10 s.", "The learned potential PET-MAD, first guess at the structure, which DFT may not use (2 atoms): 10 s on 4 vCPUs (AMD EPYC).", "r²SCAN single point, 3 runs (2 atoms): from 4 s (7×7×7 k-mesh, spin-polarised) to 5 s (520 k-points) on 4 vCPUs (AMD EPYC), summing to 13 s.", "r²SCAN relaxation (2 atoms, 7×7×7 k-mesh, 5 steps): 5 s on 4 vCPUs (AMD EPYC).", "r²SCAN relaxation (130 atoms, 2×2×2 k-mesh, 4 steps): 1.9 min on 16 vCPUs (AMD EPYC).", "r²SCAN single point with band energies, 4 runs (2 atoms): from 3 s (7×7×7 k-mesh, bands at 12 k-points) to 5 s (7×7×7 k-mesh, bands at 68 k-points) on 4 vCPUs (AMD EPYC), summing to 15 s.", "r²SCAN single point with band energies (130 atoms, 1 k-point, bands at 4 k-points): 38 s on 16 vCPUs (AMD EPYC).", "The learned potential PET-MAD, relaxations of the shaken end members, with the choice of their supercell (130 atoms): 39 s on 4 vCPUs (AMD EPYC).", "HSE06 single point with band energies, 2 runs (2 atoms, bands at 2 k-points): 5 s (6×6×6 k-mesh) and 6 s (65 k-points) on 16 vCPUs (AMD EPYC).", "HSE06 single point with band energies, 2 runs (2 atoms, bands at 2 k-points): 5 s (5×5×5 k-mesh) and 5 s (65 k-points) on 16 vCPUs (AMD EPYC).", "icet and the learned potential PET-MAD, search for a special quasirandom structure, and its relaxation to start DFT from (130 atoms): 28 s on 4 vCPUs (Intel Xeon).", "r²SCAN+SOC single point with band energies (2 atoms, 65 k-points, bands at 2 k-points): 4 s on 4 vCPUs (AMD EPYC).", "r²SCAN+SOC single point with band energies (2 atoms, 65 k-points, bands at 2 k-points): 5 s on 4 vCPUs (AMD EPYC).", "HSE06 single point with unfolded bands (130 atoms, 1 k-point, bands at 2 k-points): 46 min on 16 vCPUs (AMD EPYC).", "Together these used 13 vCPU-hours.", "Its runs, timed or not, include those on its pure end members."]}}